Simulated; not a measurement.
{"formula": "La2ZrZn", "space_group": "P4mm", "property": "orbital make-up of the electronic states", "method": {"name": "r²SCAN, with Löwdin's projections of the states", "program": "our DFT code", "known_error": "In our tests on 61 crystals, our DFT code and VASP agreed within 0.05 eV on a centre and 1 point on a share nine times in ten, but another choice of orbitals often changes a share by 10 to 60% of itself, and typically moves a centre by 0.1 eV, or by 0.3 for an early metal's d and 0.7 for a metal's p."}, "notes": ["Our DFT code projects the states on free atoms' orbitals, made orthogonal by Löwdin's method, and our own script averages over energy, so counts and shares are approximate.", "A shell's centre is the mean energy of the middle 80% of its filled states, over all its element's atoms, and its marks are the means around their 10% and 90% points. Its count includes its share of the bonds, so a formally empty shell has one too.", "In our tests against measurement (in arXiv:1505.05245 and arXiv:2007.11150), r²SCAN put the d states of Zn and Cd 1.6 to 3.2 eV too high.", "Energies are from the Fermi level, and states are counted down to −12 eV, or −17 for La 5d, Zr 4d and Zn 3d. A shell may have gaps between its marks, so its centre is a mean and needn't be a level. Weight in a distant band can pull a mark far out, and the centre too.", "Densities of states are of both spins, and are converged to about 5%, except beside narrow peaks and in dips. Those at the Fermi level are averaged over about 0.1 eV, so beside a steep edge they take in its tail.", "The rest of the states lies in shells that aren't named, such as most elements' outer s, or in no orbital, as between the atoms. Most metals' empty p shells aren't projected on, so their neighbours' counts and shares take in part of that weight.", "The d shell of La is wide enough to take in part of the neighbours' states, so its weight in the filled states and at the Fermi level can be too high.", "The f shell of La is empty in the free atom, so its count is mixed in from other states, and its weight in the filled states and at the Fermi level depends much on the projection."], "caution": "The crystal's structure or ground state is in some doubt; see the notes after the results.", "structure": {"cell": {"a": 3.558, "c": 8.585}, "sites": [["La", "1a", 0, 0, 0], ["La", "1b", 0.5, 0.5, 0.3234], ["Zr", "1a", 0, 0, 0.5978], ["Zn", "1b", 0.5, 0.5, 0.7569]], "relaxed_in": "r²SCAN", "starting_structure": "a calculated one from the Alexandria database"}, "values": {"filled_shells": {"La 5d": {"electrons_per_atom": 2.5, "centre_eV": -1.15, "lower_mark_eV": -3.0, "upper_mark_eV": -0.2}, "La 4f": {"electrons_per_atom": 0.1, "centre_eV": -0.71, "lower_mark_eV": -2.0, "upper_mark_eV": -0.1}, "Zr 4d": {"electrons_per_atom": 3.2, "centre_eV": -1.33, "lower_mark_eV": -3.8, "upper_mark_eV": -0.3}, "Zn 3d": {"electrons_per_atom": 9.9, "centre_eV": -7.25, "lower_mark_eV": -7.3, "upper_mark_eV": -7.2}}, "states_at_the_fermi_level_per_eV_per_atom": 0.9, "mean_states_per_eV_per_atom_in_ranges_from_the_fermi_level": {"−1.5 to 0 eV": 1.13, "−0.3 to 0 eV": 1.0, "0 to 0.3 eV": 0.85, "0 to 1.5 eV": 1.33}, "shares_at_the_fermi_level_percent": {"La 5d": 53, "Zr 4d": 26, "La 4f": 7, "the rest": 14}, "states_at_the_fermi_level_per_eV_per_atom_of_its_element": {"La 5d": 0.94, "La 4f": 0.12, "Zr 4d": 0.93, "Zn 3d": 0.013}}, "ground_state": {"method": "r²SCAN", "program": "our DFT code", "energy_above_hull_meV_per_atom": 106, "magnetic_order": "antiferromagnetic"}, "notes_on_the_results": {"notes": ["Within 1.5 eV of the Fermi level the density of states, per eV and atom and averaged over about 0.1 eV, is highest (1.74) at +1.30 eV. Within 1.5 eV of the Fermi level it is lowest (0.84) at +0.20 eV.", "The remaining notes are on the crystal's structure and ground state.", "DFT often gives a metal weak moments that the real one lacks, so this one's may not be real."]}, "run_times": {"this_property": ["Our DFT code, r²SCAN single point with density of states (8 atoms, 300 k-points, 1,296-point k-mesh for the density of states, spin-polarised): 52 s on 16 vCPUs (AMD EPYC)."]}}